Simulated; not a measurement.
{"formula": "CuZn3InS5", "space_group": "P1", "property": "point defect", "of": {"defect": "Mg on In's site", "site": ["In", "1a", 0.499, 0.0616, 0.7994]}, "method": {"name": "r²SCAN supercell at one k-point, searched from several starting structures in PBEsol, corrected for its size, and set against HSE06's band edges", "program": "VASP 6.6.1, with our DFT code for the band edges and the permittivity, and pydefect 0.10.1 for the correction", "known_error": "Twenty-four acceptors' levels were 0.26 eV from measured ones on average, and mostly too deep; formation energies were 0.5 eV off for Schottky and Frenkel pairs, nearly all in halides, and a like calculation of neutral oxygen vacancies was 0.8 eV off."}, "notes": ["Charges from +1 to −1 were calculated, in a supercell of 80 atoms whose images lie 12.0 Å apart. There, at one mean-value k-point, away from Γ, VASP relaxed eleven defect structures with PBEsol, and then, with r²SCAN, the best at each charge that the defect held. A relaxation stops, often at its first step in the second functional, once it is predicted to gain under 4 meV more in the first or 8 meV in the second, and that gain is counted. One that runs out of steps may have up to 50 meV left. The size correction (after Kumagai and Oba) uses a static permittivity of 8.9 to 9.6 by axis. Of two sites it is on the one that is lowest at a charge of −1, by 0.12 eV in PBEsol. Its other charges were started only there, and on another site its levels may differ.", "Only the nearest neighbours are listed, so longer bonds may be left out.", "The remaining notes are on the crystal's structure and ground state.", "r²SCAN puts Cu's and Ag's filled d levels too high, so such a compound's gap is typically 0.6 to 1.1 eV too narrow, and can close."], "caution": "Some of these results are doubtful; see the notes after them.", "structure": {"cell": {"a": 6.321, "b": 6.658, "c": 10.172, "alpha": 109.11, "beta": 90.02, "gamma": 89.97}, "sites": [["Cu", "1a", 0, 0, 0], ["Cu", "1a", 0.4993, 0.8712, 0.3973], ["Zn", "1a", 0.0033, 0.2028, 0.4015], ["Zn", "1a", 0.4972, 0.265, 0.2067], ["Zn", "1a", 0.496, 0.4629, 0.5892], ["Zn", "1a", 0.4987, 0.6697, 0.0017], ["Zn", "1a", 0.9903, 0.4022, 0.7944], ["Zn", "1a", 0.9972, 0.7995, 0.598], ["In", "1a", 0.499, 0.0616, 0.7994], ["In", "1a", 0.9978, 0.5984, 0.1997], ["S", "1a", 0.3627, 0.9988, 0.0099], ["S", "1a", 0.3657, 0.4143, 0.7971], ["S", "1a", 0.3674, 0.7907, 0.5868], ["S", "1a", 0.3694, 0.1957, 0.3999], ["S", "1a", 0.3907, 0.6001, 0.2006], ["S", "1a", 0.8624, 0.88, 0.4077], ["S", "1a", 0.8675, 0.2478, 0.1984], ["S", "1a", 0.8677, 0.6714, 0.9895], ["S", "1a", 0.8672, 0.4698, 0.5974], ["S", "1a", 0.8913, 0.0678, 0.8014]], "relaxed_in": "r²SCAN", "starting_structure": "a calculated one from the Materials Project"}, "values": {"host_band_gap_eV": 2.18, "stable_charges": [0, -1], "transition_levels": [{"charges": "0/-1", "above_valence_band_eV": 0.14, "below_conduction_band_eV": 2.04, "kind": "shallow acceptor"}], "formation_energy_with_fermi_level_at_valence_band_top_eV": {"0": 1.0, "-1": 1.14}, "formation_energy_with_fermi_level_in_mid_gap_eV": 0.05, "growth_for_these_energies": {"favours_the_defect": "most", "chemical_potentials_from_elements_at_0_K_eV": {"Mg": -2.75, "In": -1.31}, "in_equilibrium_with": ["the phases into which the crystal would decompose, in its place", "solid CuInS₂ from the Materials Project", "solid MgS from the Materials Project", "solid Cu₂InS₃ from Alexandria"]}}, "ground_state": {"method": "r²SCAN", "program": "our DFT code", "energy_above_hull_meV_per_atom": 11, "magnetic_order": "none"}, "notes_on_the_results": {"notes": ["Aligned by the mean electrostatic potential, HSE06's valence-band top lies 0.68 eV below r²SCAN's, and its conduction-band bottom 0.17 eV above r²SCAN's, whose gap is 1.33 eV with the supercell's settings. Unless it is said below, a deep level stays put while those edges move, so its depth changes by that edge's shift.", "The level (0/−1) is shallow: no deeper state of its hole was found by a search that began in PBEsol, and a hydrogen-like model with a calculated band mass of 0.86 free-electron masses binds it by roughly 0.14 eV.", "At a charge of −1, it has 4 S at 2.42 to 2.47 Å, where In had 4 S at 2.46 to 2.50 Å.", "These energies put the crystal 11 meV per atom above its competing phases of other formulas, which is within the functional's error, so it is taken as level with them, which narrows the chemical potentials' range or fixes them.", "With the Fermi level at the valence-band top, the formation energy is 1.91 eV at a charge of +1. By these runs that charge is never stable, and in a larger cell the defect may not keep it.", "With the Fermi level less than 1.04 eV below the conduction-band bottom its energy is below zero, so it would form until it had pushed the Fermi level back."]}, "run_times": {"this_property": ["Our DFT code, r²SCAN single point (20 atoms, 24 k-points): 15 s on 4 vCPUs (AMD EPYC 9R45).", "Our DFT code, HSE06 single point (20 atoms, 36 k-points): 3.3 min on 32 vCPUs (AMD EPYC).", "Our DFT code, r²SCAN single point with band energies (20 atoms, 75 k-points, bands at 4 k-points): 21 s on 16 vCPUs (AMD EPYC).", "Our DFT code, r²SCAN DFPT Γ-point phonons, permittivity and Born charges with their ground state (20 atoms, 60 k-points, further k-points of its own for the field's response): 7.4 min on 16 vCPUs (AMD EPYC).", "pydefect, finite-size charge corrections, 11 runs: 1 to 3 s each on 4 vCPUs, summing to 19 s.", "Its runs, timed or not, include those on the perfect crystal, and any on an element, but not those behind its hull of competing phases."]}}